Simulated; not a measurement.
{"formula": "Cu6ZnAl5", "space_group": "Immm", "property": "electric field gradients and quadrupole couplings", "method": {"name": "r²SCAN", "program": "dft", "known_error": "In our tests on 74 crystals, 83 quadrupole couplings of various elements lay typically 10% from the measured ones, and within 25% four times in five, though small ones can be far off."}, "notes": ["The gradients are for atoms at rest. Vzz is the tensor's principal value of largest size. A coupling is the size of eQVzz/h, for the isotope's tabulated quadrupole moment Q (Stone, IAEA, INDC(NDS)-0833, 2021). A site's number counts its element's sites in the structure's order."], "caution": "Some of these results are doubtful; see the notes after them.", "structure": {"cell": {"a": 4.128, "b": 6.015, "c": 12.377}, "sites": [["Cu", "4g", 0, 0.2521, 0], ["Cu", "8l", 0, 0.2491, 0.3326], ["Zn", "2b", 0, 0.5, 0.5], ["Al", "2c", 0.5, 0.5, 0], ["Al", "4i", 0, 0, 0.1652], ["Al", "4j", 0.5, 0, 0.3333]], "relaxed_in": "r²SCAN", "starting_structure": "a calculated one from the Alexandria database"}, "values": {"sites": {"Cu1": {"Vzz_1e21_V_per_m2": -0.71, "asymmetry": 0.73, "Vzz_axis": "along a", "isotope": "63Cu", "quadrupole_coupling_size_MHz": 3.75, "highest_NQR_line_MHz": 2.04}, "Cu2": {"Vzz_1e21_V_per_m2": 0.71, "asymmetry": 0.83, "Vzz_axis": "at 41° to its shortest bond (to Al)", "isotope": "63Cu", "quadrupole_coupling_size_MHz": 3.77, "highest_NQR_line_MHz": 2.09}, "Zn": {"Vzz_1e21_V_per_m2": -0.46, "asymmetry": 0.68, "isotope": "67Zn", "quadrupole_coupling_size_MHz": 1.35, "highest_NQR_line_MHz": 0.378}, "Al1": {"Vzz_1e21_V_per_m2": 0.15, "asymmetry": 0.33, "isotope": "27Al", "quadrupole_coupling_size_MHz": 0.541, "highest_NQR_line_MHz": 0.159}, "Al2": {"Vzz_1e21_V_per_m2": 0.16, "asymmetry": 0.42, "isotope": "27Al", "quadrupole_coupling_size_MHz": 0.559, "highest_NQR_line_MHz": 0.162}, "Al3": {"Vzz_1e21_V_per_m2": -0.18, "asymmetry": 0.51, "isotope": "27Al", "quadrupole_coupling_size_MHz": 0.627, "highest_NQR_line_MHz": 0.18}}}, "ground_state": {"method": "r²SCAN", "program": "dft", "energy_above_hull_meV_per_atom": 43, "magnetic_order": "none"}, "notes_on_the_results": {"notes": ["At Cu1, a coarser mesh of k-points changes the gradient by 15%.", "At Cu2, a coarser mesh of k-points changes the gradient by 14%.", "By Löwdin's projections, Cu1's d orbitals hold 9.73 electrons, and dxy + dx²−y² − (dxz + dyz)/2 − dz² is −0.02, with z along the axis of Vzz; Cu2's d orbitals hold 9.72 electrons, and dxy + dx²−y² − (dxz + dyz)/2 − dz² is +0.01, with z along the axis of Vzz. These counts move charge from anions to cations, so they compare only between sites with like neighbours, and to about 0.03 electron. A positive imbalance makes Vzz more positive, but uneven p orbitals, which aren't counted, often outweigh it.", "At Zn, Al1, Al2 and Al3, a coarser mesh of k-points may change the gradient by up to a quarter, or by 0.04 × 10²¹ V/m² where it is small.", "Where the asymmetry is near 1, Vzz's sign and axis say little."]}, "run_times": {"this_property": ["r²SCAN single point with electric field gradients (12 atoms, 1,280 k-points): 16 s on 16 vCPUs (AMD EPYC).", "r²SCAN single point with electric field gradients (12 atoms, 560 k-points): 28 s on 4 vCPUs (AMD EPYC).", "r²SCAN single point (12 atoms, 576 k-points): 45 s on 4 vCPUs (AMD EPYC).", "Together these used 9.1 vCPU-minutes."]}}